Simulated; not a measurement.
{"formula": "Lu3Ga5O12", "space_group": "Ia-3d", "property": "shifts of the vibrations at Γ with pressure", "method": {"name": "harmonic modes at Γ, from force constants by perturbation theory in r²SCAN, in cells with 2% less and more volume, with the shape and atoms relaxed", "program": "The DFT code, with our own scripts for the modes and their slopes", "known_error": "In our tests on 14 insulators without moments, half of 62 measured slopes, all under 10 cm⁻¹ per GPa, were met within 0.4, and nine in ten within 1.1."}, "notes": ["A Grüneisen parameter is −d ln ν/d ln V, and a slope is that times the frequency over the bulk modulus, both at zero pressure and 0 K.", "In our tests, two codes' Grüneisen parameters differed by up to 0.15 for lines above 170 cm⁻¹, and mostly by up to 0.4 for those from 90 to 150, and none under 90 was compared. For a line near 90 cm⁻¹ that pressure softens fast, they were −5.9 and −4.4.", "Polar modes are taken at their transverse frequencies.", "The remaining notes are on the crystal's structure and ground state.", "The gap in r²SCAN is typically 20 to 30% too narrow, by our tests."], "values": {"highest_mode_slope_cm-1_per_GPa": 4.7, "highest_mode_gruneisen_parameter": 1.12, "least_gruneisen_parameter_of_modes_from_50_cm-1": 0.3, "modes": [{"frequency_cm-1": 81, "symmetry": "T1u", "allowed_in": "infrared", "gruneisen_parameter": 2.4, "slope_cm-1_per_GPa": 1.1, "kinetic_energy_and_motion": "Lu 84%"}, {"frequency_cm-1": 89, "symmetry": "T2u", "allowed_in": "neither Raman nor infrared", "gruneisen_parameter": 2.2, "slope_cm-1_per_GPa": 1.1, "kinetic_energy_and_motion": "Lu 85%"}, {"frequency_cm-1": 93, "symmetry": "T1g", "allowed_in": "neither Raman nor infrared", "gruneisen_parameter": 2.2, "slope_cm-1_per_GPa": 1.1, "kinetic_energy_and_motion": "Lu 97%"}, {"frequency_cm-1": 96, "symmetry": "T2g", "allowed_in": "Raman", "gruneisen_parameter": 3.4, "slope_cm-1_per_GPa": 1.8, "kinetic_energy_and_motion": "Lu 92%"}, {"frequency_cm-1": 99, "symmetry": "T1g", "allowed_in": "neither Raman nor infrared", "gruneisen_parameter": 2.5, "slope_cm-1_per_GPa": 1.3, "kinetic_energy_and_motion": "Lu 91%"}, {"frequency_cm-1": 103, "symmetry": "T1u", "allowed_in": "infrared", "gruneisen_parameter": 2.5, "slope_cm-1_per_GPa": 1.4, "kinetic_energy_and_motion": "Ga 48%, Lu 40%"}, {"frequency_cm-1": 108, "symmetry": "Eg", "allowed_in": "Raman", "gruneisen_parameter": 1.0, "slope_cm-1_per_GPa": 0.6, "kinetic_energy_and_motion": "Lu 76%, Ga 18%"}, {"frequency_cm-1": 111, "symmetry": "T1u", "allowed_in": "infrared", "gruneisen_parameter": 0.6, "slope_cm-1_per_GPa": 0.3, "kinetic_energy_and_motion": "Lu 56%, Ga 36%"}, {"frequency_cm-1": 112, "symmetry": "A2u", "allowed_in": "neither Raman nor infrared", "gruneisen_parameter": 1.2, "slope_cm-1_per_GPa": 0.7, "kinetic_energy_and_motion": "Lu 70%, Ga 17%"}, {"frequency_cm-1": 116, "symmetry": "A2g", "allowed_in": "neither Raman nor infrared", "gruneisen_parameter": 1.0, "slope_cm-1_per_GPa": 0.6, "kinetic_energy_and_motion": "Lu 84%"}, {"frequency_cm-1": 119, "symmetry": "T2u", "allowed_in": "neither Raman nor infrared", "gruneisen_parameter": 1.7, "slope_cm-1_per_GPa": 1.1, "kinetic_energy_and_motion": "Lu 73%, Ga 23%"}, {"frequency_cm-1": 136, "symmetry": "T2u", "allowed_in": "neither Raman nor infrared", "gruneisen_parameter": 0.9, "slope_cm-1_per_GPa": 0.7, "kinetic_energy_and_motion": "Ga 70%, Lu 19%"}, {"frequency_cm-1": 136, "symmetry": "Eu", "allowed_in": "neither Raman nor infrared", "gruneisen_parameter": 1.1, "slope_cm-1_per_GPa": 0.8, "kinetic_energy_and_motion": "Lu 65%, Ga 29%"}, {"frequency_cm-1": 141, "symmetry": "T2g", "allowed_in": "Raman", "gruneisen_parameter": 1.8, "slope_cm-1_per_GPa": 1.4, "kinetic_energy_and_motion": "Lu 93%"}, {"frequency_cm-1": 141, "symmetry": "T1u", "allowed_in": "infrared", "gruneisen_parameter": 1.8, "slope_cm-1_per_GPa": 1.4, "kinetic_energy_and_motion": "Ga 60%, Lu 28%"}, {"frequency_cm-1": 143, "symmetry": "T1g", "allowed_in": "neither Raman nor infrared", "gruneisen_parameter": 1.1, "slope_cm-1_per_GPa": 0.9, "kinetic_energy_and_motion": "Lu 55%, Ga 35%"}, {"frequency_cm-1": 161, "symmetry": "T2u", "allowed_in": "neither Raman nor infrared", "gruneisen_parameter": 0.3, "slope_cm-1_per_GPa": 0.2, "kinetic_energy_and_motion": "Ga 87%"}, {"frequency_cm-1": 162, "symmetry": "Eu", "allowed_in": "neither Raman nor infrared", "gruneisen_parameter": 1.0, "slope_cm-1_per_GPa": 0.9, "kinetic_energy_and_motion": "Ga 68%, Lu 19%"}, {"frequency_cm-1": 163, "symmetry": "T2g", "allowed_in": "Raman", "gruneisen_parameter": 2.2, "slope_cm-1_per_GPa": 2.0, "kinetic_energy_and_motion": "Ga 66%, O 28%"}, {"frequency_cm-1": 175, "symmetry": "T1g", "allowed_in": "neither Raman nor infrared", "gruneisen_parameter": 1.45, "slope_cm-1_per_GPa": 1.4, "kinetic_energy_and_motion": "Ga 49%, Lu 39%"}, {"frequency_cm-1": 180, "symmetry": "T2g", "allowed_in": "Raman", "gruneisen_parameter": 1.02, "slope_cm-1_per_GPa": 1.0, "kinetic_energy_and_motion": "Ga 74%, O 23%"}, {"frequency_cm-1": 189, "symmetry": "T1g", "allowed_in": "neither Raman nor infrared", "gruneisen_parameter": 0.99, "slope_cm-1_per_GPa": 1.0, "kinetic_energy_and_motion": "Ga 70%, O 18%"}, {"frequency_cm-1": 196, "symmetry": "T1u", "allowed_in": "infrared", "gruneisen_parameter": 0.72, "slope_cm-1_per_GPa": 0.8, "kinetic_energy_and_motion": "Ga 84%"}, {"frequency_cm-1": 212, "symmetry": "A2u", "allowed_in": "neither Raman nor infrared", "gruneisen_parameter": 0.97, "slope_cm-1_per_GPa": 1.1, "kinetic_energy_and_motion": "O 41%, Ga 31%, Lu 28%"}, {"frequency_cm-1": 217, "symmetry": "T1u", "allowed_in": "infrared", "gruneisen_parameter": 1.49, "slope_cm-1_per_GPa": 1.8, "kinetic_energy_and_motion": "Ga 52%, O 31%, Lu 17%"}, {"frequency_cm-1": 220, "symmetry": "A1u", "allowed_in": "neither Raman nor infrared", "gruneisen_parameter": 1.04, "slope_cm-1_per_GPa": 1.3, "kinetic_energy_and_motion": "Ga 89%"}, {"frequency_cm-1": 225, "symmetry": "Eu", "allowed_in": "neither Raman nor infrared", "gruneisen_parameter": 0.96, "slope_cm-1_per_GPa": 1.2, "kinetic_energy_and_motion": "Ga 75%"}, {"frequency_cm-1": 225, "symmetry": "T2u", "allowed_in": "neither Raman nor infrared", "gruneisen_parameter": 1.74, "slope_cm-1_per_GPa": 2.1, "kinetic_energy_and_motion": "Ga 68%, O 25%"}, {"frequency_cm-1": 234, "symmetry": "T2g", "allowed_in": "Raman", "gruneisen_parameter": 1.4, "slope_cm-1_per_GPa": 1.8, "kinetic_energy_and_motion": "O 55%, Ga 43%"}, {"frequency_cm-1": 236, "symmetry": "T2u", "allowed_in": "neither Raman nor infrared", "gruneisen_parameter": 1.66, "slope_cm-1_per_GPa": 2.1, "kinetic_energy_and_motion": "Ga 69%, O 27%"}, {"frequency_cm-1": 253, "symmetry": "Eg", "allowed_in": "Raman", "gruneisen_parameter": 1.04, "slope_cm-1_per_GPa": 1.4, "kinetic_energy_and_motion": "Ga 49%, O 28%, Lu 23%"}, {"frequency_cm-1": 255, "symmetry": "T1u", "allowed_in": "infrared", "gruneisen_parameter": 1.32, "slope_cm-1_per_GPa": 1.8, "kinetic_energy_and_motion": "Ga 84%"}, {"frequency_cm-1": 255, "symmetry": "T2u", "allowed_in": "neither Raman nor infrared", "gruneisen_parameter": 1.29, "slope_cm-1_per_GPa": 1.8, "kinetic_energy_and_motion": "Ga 80%"}, {"frequency_cm-1": 263, "symmetry": "A1u", "allowed_in": "neither Raman nor infrared", "gruneisen_parameter": 0.96, "slope_cm-1_per_GPa": 1.4, "kinetic_energy_and_motion": "Ga 78%, O 22%"}, {"frequency_cm-1": 265, "symmetry": "A2g", "allowed_in": "neither Raman nor infrared", "gruneisen_parameter": 1.17, "slope_cm-1_per_GPa": 1.7, "kinetic_energy_and_motion": "Ga 55%, O 29%, Lu 15%"}, {"frequency_cm-1": 266, "symmetry": "T2g", "allowed_in": "Raman", "gruneisen_parameter": 1.37, "slope_cm-1_per_GPa": 2.0, "kinetic_energy_and_motion": "O 60%, Ga 38%"}, {"frequency_cm-1": 272, "symmetry": "Eu", "allowed_in": "neither Raman nor infrared", "gruneisen_parameter": 0.73, "slope_cm-1_per_GPa": 1.1, "kinetic_energy_and_motion": "Ga 80%, O 19%"}, {"frequency_cm-1": 281, "symmetry": "T1g", "allowed_in": "neither Raman nor infrared", "gruneisen_parameter": 2.04, "slope_cm-1_per_GPa": 3.1, "kinetic_energy_and_motion": "O 99%"}, {"frequency_cm-1": 287, "symmetry": "T1u", "allowed_in": "infrared", "gruneisen_parameter": 1.15, "slope_cm-1_per_GPa": 1.8, "kinetic_energy_and_motion": "Ga 57%, O 32%"}, {"frequency_cm-1": 297, "symmetry": "Eg", "allowed_in": "Raman", "gruneisen_parameter": 1.86, "slope_cm-1_per_GPa": 3.0, "kinetic_energy_and_motion": "O 97%"}, {"frequency_cm-1": 300, "symmetry": "T1g", "allowed_in": "neither Raman nor infrared", "gruneisen_parameter": 1.08, "slope_cm-1_per_GPa": 1.8, "kinetic_energy_and_motion": "O 88%"}, {"frequency_cm-1": 301, "symmetry": "T1u", "allowed_in": "infrared", "gruneisen_parameter": 1.17, "slope_cm-1_per_GPa": 1.9, "kinetic_energy_and_motion": "O 73%, Ga 21%"}, {"frequency_cm-1": 309, "symmetry": "A2g", "allowed_in": "neither Raman nor infrared", "gruneisen_parameter": 0.95, "slope_cm-1_per_GPa": 1.6, "kinetic_energy_and_motion": "O 82%, Ga 18%"}, {"frequency_cm-1": 315, "symmetry": "T1u", "allowed_in": "infrared", "gruneisen_parameter": 1.06, "slope_cm-1_per_GPa": 1.8, "kinetic_energy_and_motion": "O 88%"}, {"frequency_cm-1": 318, "symmetry": "A2u", "allowed_in": "neither Raman nor infrared", "gruneisen_parameter": 2.05, "slope_cm-1_per_GPa": 3.6, "kinetic_energy_and_motion": "O 78%, Ga 19%"}, {"frequency_cm-1": 321, "symmetry": "T2u", "allowed_in": "neither Raman nor infrared", "gruneisen_parameter": 1.59, "slope_cm-1_per_GPa": 2.8, "kinetic_energy_and_motion": "O 85%"}, {"frequency_cm-1": 325, "symmetry": "T1g", "allowed_in": "neither Raman nor infrared", "gruneisen_parameter": 1.31, "slope_cm-1_per_GPa": 2.3, "kinetic_energy_and_motion": "O 97%"}, {"frequency_cm-1": 332, "symmetry": "Eu", "allowed_in": "neither Raman nor infrared", "gruneisen_parameter": 1.6, "slope_cm-1_per_GPa": 2.9, "kinetic_energy_and_motion": "O 91%"}, {"frequency_cm-1": 334, "symmetry": "T2u", "allowed_in": "neither Raman nor infrared", "gruneisen_parameter": 1.54, "slope_cm-1_per_GPa": 2.8, "kinetic_energy_and_motion": "O 77%, Ga 23%"}, {"frequency_cm-1": 346, "symmetry": "T2g", "allowed_in": "Raman", "gruneisen_parameter": 1.03, "slope_cm-1_per_GPa": 1.9, "kinetic_energy_and_motion": "O 83%, Ga 17%"}, {"frequency_cm-1": 347, "symmetry": "A2u", "allowed_in": "neither Raman nor infrared", "gruneisen_parameter": 1.09, "slope_cm-1_per_GPa": 2.1, "kinetic_energy_and_motion": "O 67%, Ga 33%; stretches Ga–O"}, {"frequency_cm-1": 353, "symmetry": "Eg", "allowed_in": "Raman", "gruneisen_parameter": 1.45, "slope_cm-1_per_GPa": 2.8, "kinetic_energy_and_motion": "O 98%"}, {"frequency_cm-1": 355, "symmetry": "A1g", "allowed_in": "Raman", "gruneisen_parameter": 2.06, "slope_cm-1_per_GPa": 4.0, "kinetic_energy_and_motion": "O 100%"}, {"frequency_cm-1": 369, "symmetry": "T1u", "allowed_in": "infrared", "gruneisen_parameter": 1.79, "slope_cm-1_per_GPa": 3.6, "kinetic_energy_and_motion": "O 83%, Ga 17%; stretches Ga–O"}, {"frequency_cm-1": 373, "symmetry": "T1g", "allowed_in": "neither Raman nor infrared", "gruneisen_parameter": 1.62, "slope_cm-1_per_GPa": 3.3, "kinetic_energy_and_motion": "O 96%"}, {"frequency_cm-1": 375, "symmetry": "T1u", "allowed_in": "infrared", "gruneisen_parameter": 1.23, "slope_cm-1_per_GPa": 2.5, "kinetic_energy_and_motion": "O 63%, Ga 37%; stretches Ga–O"}, {"frequency_cm-1": 392, "symmetry": "T2u", "allowed_in": "neither Raman nor infrared", "gruneisen_parameter": 1.48, "slope_cm-1_per_GPa": 3.2, "kinetic_energy_and_motion": "O 88%"}, {"frequency_cm-1": 394, "symmetry": "A1u", "allowed_in": "neither Raman nor infrared", "gruneisen_parameter": 1.79, "slope_cm-1_per_GPa": 3.9, "kinetic_energy_and_motion": "O 96%"}, {"frequency_cm-1": 398, "symmetry": "Eu", "allowed_in": "neither Raman nor infrared", "gruneisen_parameter": 1.55, "slope_cm-1_per_GPa": 3.4, "kinetic_energy_and_motion": "O 91%; stretches Ga–O"}, {"frequency_cm-1": 401, "symmetry": "T2g", "allowed_in": "Raman", "gruneisen_parameter": 1.32, "slope_cm-1_per_GPa": 2.9, "kinetic_energy_and_motion": "O 97%"}, {"frequency_cm-1": 411, "symmetry": "T2g", "allowed_in": "Raman", "gruneisen_parameter": 1.31, "slope_cm-1_per_GPa": 3.0, "kinetic_energy_and_motion": "O 93%"}, {"frequency_cm-1": 415, "symmetry": "T1u", "allowed_in": "infrared", "gruneisen_parameter": 1.2, "slope_cm-1_per_GPa": 2.7, "kinetic_energy_and_motion": "O 91%"}, {"frequency_cm-1": 419, "symmetry": "T1g", "allowed_in": "neither Raman nor infrared", "gruneisen_parameter": 1.09, "slope_cm-1_per_GPa": 2.5, "kinetic_energy_and_motion": "O 99%"}, {"frequency_cm-1": 432, "symmetry": "Eg", "allowed_in": "Raman", "gruneisen_parameter": 0.88, "slope_cm-1_per_GPa": 2.1, "kinetic_energy_and_motion": "O 85%"}, {"frequency_cm-1": 444, "symmetry": "A2g", "allowed_in": "neither Raman nor infrared", "gruneisen_parameter": 1.25, "slope_cm-1_per_GPa": 3.0, "kinetic_energy_and_motion": "O 94%"}, {"frequency_cm-1": 465, "symmetry": "T2u", "allowed_in": "neither Raman nor infrared", "gruneisen_parameter": 0.85, "slope_cm-1_per_GPa": 2.2, "kinetic_energy_and_motion": "O 96%"}, {"frequency_cm-1": 481, "symmetry": "Eu", "allowed_in": "neither Raman nor infrared", "gruneisen_parameter": 1.15, "slope_cm-1_per_GPa": 3.0, "kinetic_energy_and_motion": "O 96%"}, {"frequency_cm-1": 487, "symmetry": "T1u", "allowed_in": "infrared", "gruneisen_parameter": 1.14, "slope_cm-1_per_GPa": 3.0, "kinetic_energy_and_motion": "O 89%; stretches Ga–O"}, {"frequency_cm-1": 487, "symmetry": "T1g", "allowed_in": "neither Raman nor infrared", "gruneisen_parameter": 1.03, "slope_cm-1_per_GPa": 2.8, "kinetic_energy_and_motion": "O 96%"}, {"frequency_cm-1": 488, "symmetry": "Eg", "allowed_in": "Raman", "gruneisen_parameter": 0.99, "slope_cm-1_per_GPa": 2.6, "kinetic_energy_and_motion": "O 100%"}, {"frequency_cm-1": 493, "symmetry": "T2u", "allowed_in": "neither Raman nor infrared", "gruneisen_parameter": 1.26, "slope_cm-1_per_GPa": 3.4, "kinetic_energy_and_motion": "O 92%; stretches Ga–O"}, {"frequency_cm-1": 501, "symmetry": "T2g", "allowed_in": "Raman", "gruneisen_parameter": 1.02, "slope_cm-1_per_GPa": 2.8, "kinetic_energy_and_motion": "O 97%"}, {"frequency_cm-1": 511, "symmetry": "Eu", "allowed_in": "neither Raman nor infrared", "gruneisen_parameter": 0.85, "slope_cm-1_per_GPa": 2.4, "kinetic_energy_and_motion": "O 88%"}, {"frequency_cm-1": 516, "symmetry": "T2u", "allowed_in": "neither Raman nor infrared", "gruneisen_parameter": 1.12, "slope_cm-1_per_GPa": 3.2, "kinetic_energy_and_motion": "O 92%; stretches Ga–O"}, {"frequency_cm-1": 524, "symmetry": "T2g", "allowed_in": "Raman", "gruneisen_parameter": 1.11, "slope_cm-1_per_GPa": 3.2, "kinetic_energy_and_motion": "O 92%; stretches Ga–O"}, {"frequency_cm-1": 535, "symmetry": "A1g", "allowed_in": "Raman", "gruneisen_parameter": 0.99, "slope_cm-1_per_GPa": 2.9, "kinetic_energy_and_motion": "O 100%"}, {"frequency_cm-1": 564, "symmetry": "A1u", "allowed_in": "neither Raman nor infrared", "gruneisen_parameter": 1.01, "slope_cm-1_per_GPa": 3.1, "kinetic_energy_and_motion": "O 84%, Ga 16%; stretches Ga–O"}, {"frequency_cm-1": 588, "symmetry": "T1g", "allowed_in": "neither Raman nor infrared", "gruneisen_parameter": 1.65, "slope_cm-1_per_GPa": 5.3, "kinetic_energy_and_motion": "O 88%; stretches Ga–O"}, {"frequency_cm-1": 601, "symmetry": "T1u", "allowed_in": "infrared", "gruneisen_parameter": 1.61, "slope_cm-1_per_GPa": 5.3, "kinetic_energy_and_motion": "O 89%; stretches Ga–O"}, {"frequency_cm-1": 610, "symmetry": "T2g", "allowed_in": "Raman", "gruneisen_parameter": 1.53, "slope_cm-1_per_GPa": 5.1, "kinetic_energy_and_motion": "O 90%; stretches Ga–O"}, {"frequency_cm-1": 613, "symmetry": "T2u", "allowed_in": "neither Raman nor infrared", "gruneisen_parameter": 1.54, "slope_cm-1_per_GPa": 5.2, "kinetic_energy_and_motion": "O 89%; stretches Ga–O"}, {"frequency_cm-1": 623, "symmetry": "T2g", "allowed_in": "Raman", "gruneisen_parameter": 1.48, "slope_cm-1_per_GPa": 5.0, "kinetic_energy_and_motion": "O 88%; stretches Ga–O"}, {"frequency_cm-1": 637, "symmetry": "T1u", "allowed_in": "infrared", "gruneisen_parameter": 1.46, "slope_cm-1_per_GPa": 5.1, "kinetic_energy_and_motion": "O 89%; stretches Ga–O"}, {"frequency_cm-1": 654, "symmetry": "Eg", "allowed_in": "Raman", "gruneisen_parameter": 1.41, "slope_cm-1_per_GPa": 5.1, "kinetic_energy_and_motion": "O 85%; stretches Ga–O"}, {"frequency_cm-1": 654, "symmetry": "Eu", "allowed_in": "neither Raman nor infrared", "gruneisen_parameter": 1.39, "slope_cm-1_per_GPa": 5.0, "kinetic_energy_and_motion": "O 86%; stretches Ga–O"}, {"frequency_cm-1": 669, "symmetry": "T2u", "allowed_in": "neither Raman nor infrared", "gruneisen_parameter": 1.32, "slope_cm-1_per_GPa": 4.8, "kinetic_energy_and_motion": "O 91%; stretches Ga–O"}, {"frequency_cm-1": 678, "symmetry": "T1g", "allowed_in": "neither Raman nor infrared", "gruneisen_parameter": 1.24, "slope_cm-1_per_GPa": 4.6, "kinetic_energy_and_motion": "O 93%; stretches Ga–O"}, {"frequency_cm-1": 695, "symmetry": "Eg", "allowed_in": "Raman", "gruneisen_parameter": 1.18, "slope_cm-1_per_GPa": 4.5, "kinetic_energy_and_motion": "O 100%; stretches Ga–O"}, {"frequency_cm-1": 704, "symmetry": "T1u", "allowed_in": "infrared", "gruneisen_parameter": 1.28, "slope_cm-1_per_GPa": 4.9, "kinetic_energy_and_motion": "O 90%; stretches Ga–O"}, {"frequency_cm-1": 714, "symmetry": "Eu", "allowed_in": "neither Raman nor infrared", "gruneisen_parameter": 1.15, "slope_cm-1_per_GPa": 4.5, "kinetic_energy_and_motion": "O 97%; stretches Ga–O"}, {"frequency_cm-1": 736, "symmetry": "T1g", "allowed_in": "neither Raman nor infrared", "gruneisen_parameter": 1.15, "slope_cm-1_per_GPa": 4.7, "kinetic_energy_and_motion": "O 97%; stretches Ga–O"}, {"frequency_cm-1": 738, "symmetry": "T2u", "allowed_in": "neither Raman nor infrared", "gruneisen_parameter": 1.17, "slope_cm-1_per_GPa": 4.7, "kinetic_energy_and_motion": "O 97%; stretches Ga–O"}, {"frequency_cm-1": 740, "symmetry": "A2u", "allowed_in": "neither Raman nor infrared", "gruneisen_parameter": 1.17, "slope_cm-1_per_GPa": 4.8, "kinetic_energy_and_motion": "O 99%; stretches Ga–O"}, {"frequency_cm-1": 755, "symmetry": "A1u", "allowed_in": "neither Raman nor infrared", "gruneisen_parameter": 1.17, "slope_cm-1_per_GPa": 4.8, "kinetic_energy_and_motion": "O 87%; stretches Ga–O"}, {"frequency_cm-1": 757, "symmetry": "A2g", "allowed_in": "neither Raman nor infrared", "gruneisen_parameter": 1.15, "slope_cm-1_per_GPa": 4.8, "kinetic_energy_and_motion": "O 89%; stretches Ga–O"}, {"frequency_cm-1": 761, "symmetry": "A1g", "allowed_in": "Raman", "gruneisen_parameter": 1.11, "slope_cm-1_per_GPa": 4.7, "kinetic_energy_and_motion": "O 100%; stretches Ga–O"}, {"frequency_cm-1": 763, "symmetry": "T2g", "allowed_in": "Raman", "gruneisen_parameter": 1.12, "slope_cm-1_per_GPa": 4.7, "kinetic_energy_and_motion": "O 90%; stretches Ga–O"}], "bulk_modulus_GPa": 183}, "structure": {"cell": {"a": 12.172}, "sites": [["Lu", "24c", 0.125, 0, 0.25], ["Ga", "16a", 0, 0, 0], ["Ga", "24d", 0.375, 0, 0.25], ["O", "96h", 0.0266, 0.0569, 0.6505]], "relaxed_in": "r²SCAN", "starting_structure": "a calculated one from the Materials Project"}, "ground_state": {"method": "r²SCAN", "program": "dft", "energy_above_hull_meV_per_atom": 0, "magnetic_order": "none"}, "notes_on_the_results": {"notes": ["A separate calculation of its harmonic spectrum, by frozen waves, found no imaginary mode at its own wavevectors."]}, "run_times": {"this_property": ["r²SCAN relaxation in a fixed cell, 3 runs (80 atoms, 4×4×4 k-mesh): from 36 s (1 step) to 70 s (4 steps) on 16 vCPUs (AMD EPYC), summing to 2.9 min.", "r²SCAN DFPT Γ-point phonons with their ground state, 3 runs (80 atoms, 3×3×3 k-mesh): 5.8 to 7.0 min each on 16 vCPUs (AMD EPYC), summing to 20 min.", "Together these used 6.0 vCPU-hours."]}}